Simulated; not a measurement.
{"formula": "Y4AgBiS8", "space_group": "R3m", "property": "Raman spectrum", "method": {"name": "harmonic modes at Γ, from force constants by displacements in r²SCAN+rVV10, and Born charges and Raman tensors by perturbation theory in r²SCAN, with Placzek's formula for a powder's areas at 532 nm and 300 K, off resonance", "program": "The DFT code, with our own scripts for the modes, their symmetries and their areas", "known_error": "In our tests on 40 insulators, half of 110 measured Raman lines were met within 1.4%, and nine in ten within 7%; the line of largest area was the one that is measured strongest in 8 of 10 crystals (whose spectra we took from memory), and no efficiency was set against a measured one."}, "notes": ["Strongest means of largest area. Widths aren't calculated, and a narrow line may stand taller.", "Only a few kinds of bond are examined in naming a mode's motion, so it may also stretch others.", "The vibrations are calculated without spin–orbit coupling, which can shift them with such heavy atoms.", "Stability away from Γ wasn't calculated.", "The remaining notes are on the crystal's structure and ground state.", "r²SCAN+rVV10 puts Cu's and Ag's filled d levels too high, so such a compound's gap is typically 0.6 to 1.1 eV too narrow, and can close.", "With spin–orbit coupling a gap in r²SCAN+rVV10 is usually too narrow, so it needn't be nearer the real one than the gap without."], "caution": "Some of these results are doubtful; see the notes after them.", "values": {"lines_allowed_by_symmetry": 23, "strongest_line_cm-1": 311, "strongest_line_percent_of_area": 19, "strongest_line_efficiency_1e-9_per_cm_per_sr": 820, "total_efficiency_1e-9_per_cm_per_sr": 4400, "lines": [{"frequency_cm-1": 48, "symmetry": "E", "area_percent_of_strongest": null, "kinetic_energy_and_motion": "Bi 46%, Y 35%, S 18%"}, {"frequency_cm-1": 61, "symmetry": "E", "area_percent_of_strongest": 45, "kinetic_energy_and_motion": "Ag 79%"}, {"frequency_cm-1": 65, "symmetry": "A1", "area_percent_of_strongest": 10, "kinetic_energy_and_motion": "Ag 52%, Bi 34%"}, {"frequency_cm-1": 92, "symmetry": "A1", "area_percent_of_strongest": 8, "kinetic_energy_and_motion": "Y 44%, Ag 30%"}, {"frequency_cm-1": 94, "symmetry": "E", "area_percent_of_strongest": 7, "kinetic_energy_and_motion": "Y 70%, S 20%"}, {"frequency_cm-1": 100, "symmetry": "E", "area_percent_of_strongest": 3, "kinetic_energy_and_motion": "Y 71%, S 17%"}, {"frequency_cm-1": 149, "symmetry": "A1", "area_percent_of_strongest": 56, "kinetic_energy_and_motion": "S 66%, Bi 23%"}, {"frequency_cm-1": 163, "symmetry": "E", "area_percent_of_strongest": 21, "kinetic_energy_and_motion": "S 67%, Y 22%"}, {"frequency_cm-1": 174, "symmetry": "E", "area_percent_of_strongest": 34, "kinetic_energy_and_motion": "Y 58%, S 41%"}, {"frequency_cm-1": 177, "symmetry": "A1", "area_percent_of_strongest": 13, "kinetic_energy_and_motion": "Y 59%, S 35%"}, {"frequency_cm-1": 198, "symmetry": "E", "area_percent_of_strongest": 43, "kinetic_energy_and_motion": "S 92%; stretches Y–S"}, {"frequency_cm-1": 208, "symmetry": "E", "area_percent_of_strongest": 25, "kinetic_energy_and_motion": "S 72%, Y 28%; stretches Y–S"}, {"frequency_cm-1": 208, "symmetry": "A1", "area_percent_of_strongest": 5, "kinetic_energy_and_motion": "Y 82%"}, {"frequency_cm-1": 210, "symmetry": "E", "area_percent_of_strongest": 11, "kinetic_energy_and_motion": "S 97%"}, {"frequency_cm-1": 233, "symmetry": "E", "area_percent_of_strongest": 2, "kinetic_energy_and_motion": "S 84%, Y 16%; stretches Y–S"}, {"frequency_cm-1": 247, "symmetry": "A1", "area_percent_of_strongest": 14, "kinetic_energy_and_motion": "S 91%"}, {"frequency_cm-1": 256, "symmetry": "E", "area_percent_of_strongest": 6, "kinetic_energy_and_motion": "S 91%; stretches Y–S"}, {"frequency_cm-1": 281, "symmetry": "E", "area_percent_of_strongest": 36, "kinetic_energy_and_motion": "S 83%; stretches Y–S and Ag–S"}, {"frequency_cm-1": 284, "symmetry": "A1", "area_percent_of_strongest": 29, "kinetic_energy_and_motion": "S 79%, Y 19%; stretches Y–S and Ag–S"}, {"frequency_cm-1": 299, "symmetry": "A1", "area_percent_of_strongest": 21, "kinetic_energy_and_motion": "S 79%, Y 20%; stretches Y–S"}, {"frequency_cm-1": 309, "symmetry": "E", "area_percent_of_strongest": 45, "kinetic_energy_and_motion": "S 82%, Y 18%; stretches Y–S"}, {"frequency_cm-1": 311, "symmetry": "A1", "area_percent_of_strongest": 100, "kinetic_energy_and_motion": "S 88%; stretches Y–S and Ag–S"}, {"frequency_cm-1": 347, "symmetry": "A1", "area_percent_of_strongest": 5, "kinetic_energy_and_motion": "S 99%; stretches Y–S"}], "optical_modes_by_where_symmetry_allows_them": {"Raman and infrared": "10A1 + 13E", "neither Raman nor infrared": "3A2"}, "mean_electronic_permittivity": 5.98}, "structure": {"cell": {"a": 7.982, "c": 19.795}, "sites": [["Ag", "3a", 0, 0, 0], ["Y", "3a", 0, 0, 0.2557], ["Y", "9b", 0.1708, 0.8292, 0.4626], ["Bi", "3a", 0, 0, 0.6383], ["S", "3a", 0, 0, 0.3885], ["S", "3a", 0, 0, 0.871], ["S", "9b", 0.1599, 0.8401, 0.7172], ["S", "9b", 0.1748, 0.8252, 0.2074]], "relaxed_in": "r²SCAN+rVV10", "starting_structure": "a calculated one from the Alexandria database"}, "ground_state": {"method": "r²SCAN+rVV10", "program": "dft", "energy_above_hull_meV_per_atom": 63, "magnetic_order": "none"}, "notes_on_the_results": {"notes": ["Its lines under 50 cm⁻¹ aren't counted among the strongest, in the shares or in the efficiencies. They lie close to the laser's own line, and their areas go nearly as the inverse square of an unsure frequency. As calculated, and in percent of the strongest line above 50 cm⁻¹, the area is 12 at 48 cm⁻¹.", "In the vibration at 311 cm⁻¹, with the largest move of an atom taken as 0.1 Å, the first-order changes of length include +0.06 to +0.10 Å for Ag–S (2.55 to 2.60 Å long, and changing most at 2.55), −0.07 to +0.02 Å for Y–S (2.60 to 2.78 Å long, and changing most at 2.69) and −0.03 to +0.01 Å for Bi–S (2.71 to 2.92 Å long, and changing most at 2.71).", "For the three strongest lines above 50 cm⁻¹, the sites with at least 15% of the kinetic energy are: S3 (44%) and S2 (41%) in the A1 line at 311 cm⁻¹; S4 (49%), Bi (23%) and S3 (15%) in the A1 line at 149 cm⁻¹; Ag (79%) in the E line at 61 cm⁻¹. An element's sites are numbered in the structure's order.", "With a least direct gap of only 2.50 eV in r²SCAN+rVV10, the Raman strengths are rough, and in our test a gap of 1.2 eV gave ZnO the wrong strongest line. They grow fast as a gap narrows, so any error in the gap shows in them, and a laser of 2.33 eV that is near the real gap, or above it, gives other strengths, by resonance.", "Polar modes are given at their transverse frequencies, with only the Raman area that is scattered within about 15 cm⁻¹ of those. Their longitudinal and oblique waves scatter at other frequencies, up to 352 cm⁻¹, and are left out of the lines, the total and the shares."]}, "run_times": {"this_property": ["r²SCAN+rVV10 finite-difference Γ-point phonons with their ground state (14 atoms, 50 k-points): 2.8 min on 16 vCPUs (Intel Xeon).", "r²SCAN DFPT permittivity and Born charges with their ground state (14 atoms, 50 k-points, further k-points of its own for the field's response): 22 s on 16 vCPUs (AMD EPYC).", "r²SCAN DFPT Raman tensors and χ⁽²⁾ with their ground state (14 atoms, 3×3×3 k-mesh, 5×5×5 k-mesh for the density and further k-points of its own for the field's response): 2.3 min on 16 vCPUs (Intel Xeon).", "Together these used 88 vCPU-minutes."]}}